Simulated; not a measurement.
{"formula": "Y2TaPt3Si4", "space_group": "P-4m2", "property": "orbital make-up of the electronic states", "method": {"name": "r²SCAN, with Löwdin's projections of the states", "program": "our DFT code", "known_error": "In our tests on 61 crystals, our DFT code and VASP agreed within 0.05 eV on a centre and 1 point on a share nine times in ten, but another choice of orbitals often changes a share by 10 to 60% of itself, and typically moves a centre by 0.1 eV, or by 0.3 for an early metal's d and 0.7 for a metal's p."}, "notes": ["Our DFT code projects the states on free atoms' orbitals, made orthogonal by Löwdin's method, and our own script averages over energy, so counts and shares are approximate.", "A shell's centre is the mean energy of the middle 80% of its filled states, over all its element's atoms, and its marks are the means around their 10% and 90% points. Its count includes its share of the bonds, so a formally empty shell has one too.", "Energies are from the Fermi level, and states are counted down to −12 eV, or −17 for Y 4d, Ta 5d and Si 3p. A shell may have gaps between its marks, so its centre is a mean and needn't be a level. Weight in a distant band can pull a mark far out, and the centre too.", "Densities of states are of both spins, and are converged to about 5%, except beside narrow peaks and in dips. Those at the Fermi level are averaged over about 0.1 eV, so beside a steep edge they take in its tail.", "The rest of the states lies in shells that aren't named, such as most elements' outer s, or in no orbital, as between the atoms. Most metals' empty p shells aren't projected on, so their neighbours' counts and shares take in part of that weight.", "The d shell of Y is wide enough to take in part of the neighbours' states, so its weight in the filled states and at the Fermi level can be too high.", "These states are calculated without spin–orbit coupling, which would split Pt 5d and Ta 5d."], "values": {"filled_shells": {"Y 4d": {"electrons_per_atom": 2.1, "centre_eV": -3.02, "lower_mark_eV": -8.1, "upper_mark_eV": -0.6}, "Ta 5d": {"electrons_per_atom": 4.1, "centre_eV": -2.58, "lower_mark_eV": -6.5, "upper_mark_eV": -0.5}, "Pt 5d": {"electrons_per_atom": 8.9, "centre_eV": -4.74, "lower_mark_eV": -6.8, "upper_mark_eV": -2.4}, "Si 3p": {"electrons_per_atom": 2.9, "centre_eV": -4.14, "lower_mark_eV": -7.5, "upper_mark_eV": -1.1}}, "states_at_the_fermi_level_per_eV_per_atom": 0.39, "mean_states_per_eV_per_atom_in_ranges_from_the_fermi_level": {"−1.5 to 0 eV": 0.43, "−0.3 to 0 eV": 0.26, "0 to 0.3 eV": 0.44, "0 to 1.5 eV": 0.47}, "shares_at_the_fermi_level_percent": {"Ta 5d": 41, "Y 4d": 18, "Pt 5d": 17, "Si 3p": 14, "the rest": 10}, "states_at_the_fermi_level_per_eV_per_atom_of_its_element": {"Y 4d": 0.36, "Ta 5d": 1.61, "Pt 5d": 0.22, "Si 3p": 0.13}}, "structure": {"cell": {"a": 4.141, "c": 10.293}, "sites": [["Y", "2g", 0, 0.5, 0.2611], ["Ta", "1a", 0, 0, 0], ["Pt", "1b", 0.5, 0.5, 0], ["Pt", "2g", 0, 0.5, 0.6205], ["Si", "1c", 0.5, 0.5, 0.5], ["Si", "1d", 0, 0, 0.5], ["Si", "2g", 0, 0.5, 0.8539]], "relaxed_in": "r²SCAN", "starting_structure": "a calculated one from the Alexandria database"}, "ground_state": {"method": "r²SCAN", "program": "our DFT code", "energy_above_hull_meV_per_atom": 73, "magnetic_order": "none"}, "notes_on_the_results": {"notes": ["Within 1.5 eV of the Fermi level the density of states, per eV and atom and averaged over about 0.1 eV, is highest (0.71) at +1.05 eV. It stays above half of that from −0.03 to +1.38 eV. Within 1.5 eV of the Fermi level it is lowest (0.24) at −0.20 eV."]}, "run_times": {"this_property": ["Our DFT code, r²SCAN single point with density of states (10 atoms, 324 k-points, 1,792-point k-mesh for the density of states): 27 s on 16 vCPUs (AMD EPYC)."]}}